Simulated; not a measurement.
{"formula": "LaMgRu", "space_group": "C2/m", "property": "relaxed structure and formation energy", "method": {"name": "r²SCAN", "program": "dft", "known_error": "On alloys and other crystals with few anions or none in our tests, it missed measured formation enthalpies by 0.05 eV per atom and volumes by 1.5% on average. Its competing phases and elements may have used any of our builds. Put on one zero, their energies agreed within 0.13 meV per atom in nine of ten, but about one magnetic run in fifty ended in another state."}, "notes": ["The hull is built from a list of measured and predicted phases of these elements, in the same method. Most of those were relaxed by a learned potential and then loosely by DFT, which in a few left the potential's cell as it was.", "In our tests the cohesive energies of 22 transition metals missed by 0.4 eV per atom on average, and a compound carries its elements' errors in proportion.", "The states at the Fermi level are averaged over about 0.1 eV.", "The formation energy is relative to double hcp La, hcp Mg and hcp Ru."], "structure": {"cell": {"a": 10.138, "b": 4.629, "c": 7.233, "beta": 124.89}, "sites": [["La", "4i", 0.091, 0, 0.3261], ["Mg", "4i", 0.3021, 0, 0.9245], ["Ru", "4i", 0.3506, 0, 0.3511]], "relaxed_in": "r²SCAN", "before_relaxation": {"source": "a calculated one from the Alexandria database", "space_group": "C2/m", "cell": {"a": 10.507, "b": 4.517, "c": 7.263, "beta": 125.25}, "sites": [["La", "4i", 0.0845, 0, 0.3306], ["Mg", "4i", 0.3023, 0, 0.9202], ["Ru", "4i", 0.3547, 0, 0.3488]]}}, "values": {"formation_energy_eV_per_atom": -0.198, "energy_above_hull_meV_per_atom": 42, "cohesive_energy_eV_per_atom": 4.18, "band_gap_eV": 0.0, "states_at_fermi_level_per_eV_per_atom": 0.45, "unenhanced_sommerfeld_coefficient_mJ_per_K2_per_mol_of_atoms": 1.06, "density_g_per_cm3": 6.31, "volume_Å3_per_atom": 23.2, "magnetic_order": "none", "dimensions_of_bonding": 3, "is_polar": false, "nearest_neighbours_Å": {"Ru–Ru": 2.52, "La–Ru": 2.53, "Mg–Ru": 2.83}, "neighbours": {"La": "5 Ru (1 at 2.53, 2 at 3.09 and 2 at 3.44 Å), 6 Mg at 3.30 to 3.57 Å and 4 La (2 at 3.58, 1 at 3.88 and 1 at 3.96 Å)", "Mg": "3 Ru (1 at 2.83 and 2 at 2.86 Å), 3 Mg (2 at 3.00 and 1 at 3.50 Å) and 6 La at 3.30 to 3.57 Å", "Ru": "1 Ru at 2.52 Å, 5 La (1 at 2.53, 2 at 3.09 and 2 at 3.44 Å) and 3 Mg (1 at 2.83 and 2 at 2.86 Å)"}, "lowest_mixture_of_other_formulas": [{"formula": "La5Mg2Ru3", "space_group": "I2_13", "share_of_atoms": 0.667, "formation_energy_eV_per_atom": -0.284, "structure_is_by_analogy": true}, {"formula": "Mg3Ru2", "space_group": "P4_132", "share_of_atoms": 0.333, "formation_energy_eV_per_atom": -0.138, "structure_is_from": "the Materials Project"}], "energy_above_that_mixture_meV_per_atom": 38}, "notes_on_the_results": {"notes": ["DFT reaches this structure both by itself and after a learned potential has taken the relaxation's first steps. No distortion of lower symmetry was looked for, except any that an order of spins or orbitals brings, so the crystal may be unstable against one.", "The crystal lies 42 meV per atom above another structure of this formula, one from OQMD in space group Cmce. That structure has a formation energy of −0.239 eV per atom and 24.1 Å³ per atom, and is listed with 12 atoms in its primitive cell. On its own mesh of k-points, that structure's gap is zero in r²SCAN.", "No lower state came from starting with parallel or opposed spins."]}, "run_times": {"relaxation_and_ground_state": ["The learned potential PET-MAD, first guess at the structure, which DFT may not use (6 atoms): 15 s on 4 vCPUs (AMD EPYC).", "r²SCAN single point, 9 runs (6 atoms): from 8 s (240 k-points, light settings) to 19 s (672 k-points) on 4 vCPUs (AMD EPYC), summing to 1.9 min.", "r²SCAN single point, 4 runs (12 atoms, 120 k-points, spin-polarised, light settings): 8 to 11 s each on 16 vCPUs (AMD EPYC), summing to 38 s.", "r²SCAN relaxation (6 atoms, 288 k-points, 9 steps): 13 s on 16 vCPUs (AMD EPYC).", "r²SCAN relaxation (6 atoms, 108 k-points, 10 steps): 20 s on 4 vCPUs (AMD EPYC).", "r²SCAN single point with band energies (6 atoms, 360 k-points, bands at 434 k-points): 13 s on 16 vCPUs (AMD EPYC).", "Together these used 27 vCPU-minutes."]}}